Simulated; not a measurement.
{"formula": "BaMnRuAs2", "space_group": "I-4m2", "property": "magnetic moments under pressure", "method": {"name": "r²SCAN, from cells of slightly less and more volume with the shape and atoms relaxed, at 0 K", "program": "dft", "known_error": "In our tests of r²SCAN on three strongly magnetic metals, the net moment's fall with pressure was within 12% of the measured one in two of them, but three times too small in YFe₂, and in 29 crystals whose d ln m/d ln V was 1 or more, another meta-GGA found no magnetic order in half, and typically differed by a factor of two in the rest."}, "notes": ["The remaining notes are on the crystal's structure and ground state.", "r²SCAN can give a metal moments that are too large, or that the real one lacks, and can choose the wrong order."], "caution": "The crystal's structure or ground state is in some doubt; see the notes after the results.", "values": {"log_moment_slope_with_log_volume": 1.15, "hydrostatic_bulk_modulus_GPa": 71.2}, "structure": {"cell": {"a": 3.999, "c": 13.432}, "sites": [["Ba", "2a", 0, 0, 0], ["Mn", "2c", 0, 0.5, 0.25], ["Ru", "2d", 0, 0.5, 0.75], ["As", "4e", 0, 0, 0.3571]], "relaxed_in": "r²SCAN", "starting_structure": "a calculated one from the Open Quantum Materials Database"}, "ground_state": {"method": "r²SCAN", "program": "dft", "energy_above_hull_meV_per_atom": 119, "magnetic_order": "ferromagnetic", "kind_of_order_is_decided_in_this_method": false}, "notes_on_the_results": {"notes": ["With 2% less and more volume (steps of 0.02 in ln V), and the shape and atoms relaxed, in the same magnetic order, the pressure changes by +1.50 and −1.35 GPa, which is a bulk modulus of 71.2 GPa. Each 1% of volume changes a by 0.31% and c by 0.39%.", "The integral of the spin density's size, which is 0.91 μB per atom, changes by −2.25% when squeezed and by +2.36% when stretched, so d ln m/d ln V is 1.15. The net moment changes by +0.021 and −0.027 μB per formula unit.", "The remaining notes are on the crystal's structure and ground state.", "The magnetic order is undecided, since the lowest states are too close to rank with confidence."]}, "run_times": {"this_property": ["r²SCAN relaxation in a fixed cell, 5 runs (5 atoms, 800 k-points, spin-polarised): from 15 s (2 steps) to 25 s (3 steps) on 16 vCPUs (AMD EPYC), summing to 1.7 min."]}}